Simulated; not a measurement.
{"formula": "Bi2SF4", "space_group": "P4_2/mnm", "property": "refractive index and optical absorption", "method": {"name": "r²SCAN by independent particles, moved to HSE06's gap, without excitons, local fields, phonons or spin–orbit coupling", "program": "dft", "known_error": "In our tests on 54 crystals with direct gaps over 1.2 eV, it missed the refractive index measured below the gap by 3% on average, while Abbe numbers were about a quarter too high, and absorption near the edge was often only half the measured."}, "notes": ["If p, d or f levels of Bi form a band edge, spin–orbit coupling mixes them, which can shrink the spread between polarisations.", "The onsets share the error of HSE06's gap. In our tests on 56 compounds of Tl, Pb or Bi, HSE06 without spin–orbit coupling missed the measured gap by 0.5 eV on average, and was usually too wide.", "The remaining notes are on the crystal's structure and ground state.", "Without spin–orbit coupling, the gap in r²SCAN of a compound of Pb, Bi or Po can be far wider than the real one, as it is in PbTe and Bi₂Te₃.", "With spin–orbit coupling a gap in r²SCAN is usually too narrow, so it needn't be nearer the real one than the gap without."], "caution": "Some of these results are doubtful; see the notes after them.", "values": {"refractive_index_at_long_wavelengths": 2.64, "electronic_permittivity": 6.99, "refractive_index_at_589_nm": 2.93, "refractive_index_at_589_nm_by_polarisation": {"across c": 3.07, "along c": 2.64}, "birefringence_at_long_wavelengths": 0.243, "birefringence_at_589_nm": 0.424, "abbe_number": null, "onset_of_direct_absorption_at_1_per_μm_eV": 2.55, "onset_above_band_gap_eV": 0.14, "onset_of_direct_absorption_at_10_per_μm_eV": 3.06, "direct_absorption_at_589_nm_per_μm": 0, "efficiency_of_an_ideal_solar_cell_0.5_μm_thick_by_direct_absorption_percent": 10.6}, "structure": {"cell": {"a": 7.305, "c": 3.895}, "sites": [["Bi", "4f", 0.2839, 0.2839, 0], ["S", "2a", 0, 0, 0], ["F", "8i", 0.1642, 0.5899, 0]], "relaxed_in": "r²SCAN", "starting_structure": "a calculated one from the Alexandria database"}, "ground_state": {"method": "r²SCAN", "program": "dft", "energy_above_hull_meV_per_atom": 52, "magnetic_order": "none"}, "notes_on_the_results": {"notes": ["Every transition is moved up by 0.41 eV, which makes the least direct gap 2.50 eV, as in HSE06. The band gap in HSE06 is 2.41 eV, and without phonons nothing is absorbed between the two.", "The transition across r²SCAN's least direct gap, at Γ, is allowed: its Kane energy 2|p|²/m is 7.88 eV, as a mean over polarisations (12 across c and 0.00 along c). That is summed over the 2 transitions within about 0.03 eV of the lowest.", "Some polarisation reaches 1 per μm at 2.53 eV, and at 3.24 eV all of them do, a spread of 0.71 eV. By axis, it is first reached at 2.53 eV across c and 3.24 eV along c.", "Up to 10 eV, the mean ε₂, smoothed by 0.1 eV, has peaks of 14 at 3.6 eV, 7.7 at 5.9 eV and 4.1 at 9.5 eV.", "The mean index rises by 0.3495 from 656 to 486 nm, for an Abbe number of 5.5, which doesn't count, since the crystal absorbs at or near those wavelengths.", "Sunlight (AM1.5G) offers 7.4 mA/cm² above the band gap of 2.41 eV, of which a film 500 nm thick on a mirror, with no reflection at its front, absorbs 5.5 by direct transitions. With only the radiative loss of a perfect absorber with that gap, a film's efficiency would be 10.6%.", "Spin–orbit coupling, which is left out, narrows the least direct gap by 0.99 eV, and may move the onsets by as much. The absorption at 589 nm could then be much stronger. A solar cell's efficiency could be far from this one."]}, "run_times": {"this_property": ["HSE06 single point with band energies (14 atoms, 54 k-points, bands at 2 k-points): 15 s on 16 vCPUs (AMD EPYC).", "r²SCAN single point with independent-particle optics (14 atoms, 80 k-points, 20-point k-mesh for the optics, 109 bands, k·p interpolation between the k-points): 44 s on 4 vCPUs (AMD EPYC).", "r²SCAN single point with independent-particle optics (14 atoms, 80 k-points, 1 k-point for the optics, 21 empty bands): 11 s on 4 vCPUs (AMD EPYC).", "Together these used 7.7 vCPU-minutes."]}}